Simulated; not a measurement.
{"formula": "Sr3HoRhO6", "space_group": "R-3c", "property": "lattice thermal conductivity", "of": {"temperature_K": 300}, "method": {"name": "the phonons' Boltzmann equation with three-phonon, four-phonon and isotope scattering, and wave-like tunnelling between branches, on forces from r²SCAN", "program": "Our DFT code, phono3py 4.13 and FourPhonon 1.3, with our own scripts for the force constants", "known_error": "In our test of r²SCAN near 300 K on 44 crystals that are bonded in three dimensions, it lay typically 13% above single crystals' measured values and 50% above polycrystals', and one in ten was off by a factor of 2."}, "notes": ["The crystal is taken as perfectly ordered, and any mixing of its elements on one kind of site, as in a solid solution, would usually lower the conductivity, and greatly if their masses differ widely.", "The conductivity is a mean over directions, for the perfect lattice as it is at 0 K, whether or not that survives to this temperature.", "The force constants were fitted to the forces in 64 randomly displaced supercells, with Born charges found by perturbation theory in our DFT code with r²SCAN.", "The strongest bonds set the cubic forces' share, which says little of a loosely held atom.", "The carriers' medians are weighted by the heat that each mode carries, and that of the free path needn't be the product of the other two. These medians follow whichever modes still carry the heat, so more scattering can raise them.", "Branches are counted from the lowest at each wavevector.", "The phonons' mesh has 375 wavevectors, and a listed mode's share of the heat is that of all its equivalent wavevectors together. The modes nearest Γ also stand for the longer waves that the mesh misses, so their shares, and those of the lowest frequencies, depend on the mesh.", "Tunnelling between branches is in the conductivity, and is left out of the shares of the heat and of the medians.", "The 4f levels of Ho, which scatter phonons and hold heat in a real crystal, are left out.", "Wavevectors q are in the reciprocal axes of the conventional cell.", "Our tests of these vibrations against measurement had no crystal with a partly filled 4f shell in the core.", "The remaining notes are on the crystal's structure and ground state.", "Ho is calculated as trivalent, with its 4f electrons held in the core, so their moment and levels are left out. Its PAW file is pslibrary's, regenerated with an added f projector that was set by agreement with VASP.", "The gap in r²SCAN is usually too narrow, but the 4f levels that are left out, above all Pr's and Tb's, can really lie inside a wide gap, and make the real one narrower still."], "values": {"conductivity_W_per_m_K": 5.4, "conductivity_by_axis_W_per_m_K": {"a": 4.3, "b": 4.3, "c": 7.7}, "isotopically_pure_conductivity_W_per_m_K": 5.5, "conductivity_in_100_nm_grains_W_per_m_K": 3.8, "conductivity_by_axis_within_one_100_nm_grain_W_per_m_K": {"a": 3.0, "b": 3.0, "c": 5.4}, "frequency_below_which_heat_is_carried_in_100_nm_grains_cm-1": {"50%": 81, "90%": 198}, "percent_of_heat_by_the_lowest_three_branches_in_100_nm_grains": 60, "lattice_thermal_diffusivity_mm2_per_s": 2.2, "isochoric_heat_capacity_MJ_per_m3_K": 2.44, "heat_carriers": {"median_free_path_nm": 30, "median_speed_km_per_s": 2.9, "median_lifetime_ps": 8.5, "percent_of_heat_capacity_that_carries_half_the_heat": 0.94}, "frequency_below_which_heat_is_carried_cm-1": {"50%": 66, "90%": 162}, "percent_of_heat_by_frequency_cm-1": {"0 to 25": 9, "25 to 50": 28, "50 to 75": 20, "75 to 100": 20, "100 to 125": 6, "125 to 150": 5, "150 to 175": 3, "175 to 200": 2, "200 to 225": 1, "225 to 250": 1, "over 250": 4}, "percent_of_heat_by_branch": {"1": 19, "2": 24, "3": 27, "4": 6, "5": 4, "6": 1, "7 to 66": 19}, "modes_that_carry_the_most_heat": [{"branch": 3, "at": "q = (1/5, 0, 0)", "equivalent_wavevectors": 6, "frequency_cm-1": 41, "speed_km_per_s": 5.2, "lifetime_ps": 24, "percent_of_heat": 5.3}, {"branch": 3, "at": "q = (0, 0, 1/5)", "equivalent_wavevectors": 2, "frequency_cm-1": 37, "speed_km_per_s": 6.2, "lifetime_ps": 63, "percent_of_heat": 5.1}, {"branch": 1, "at": "q = (1/5, 0, 0)", "equivalent_wavevectors": 6, "frequency_cm-1": 23, "speed_km_per_s": 2.9, "lifetime_ps": 43, "percent_of_heat": 3.0}, {"branch": 2, "at": "q = (1/5, 0, 0)", "equivalent_wavevectors": 6, "frequency_cm-1": 25, "speed_km_per_s": 3.1, "lifetime_ps": 37, "percent_of_heat": 3.0}, {"branch": 2, "at": "q = (0, 1/5, 1/5)", "equivalent_wavevectors": 6, "frequency_cm-1": 33, "speed_km_per_s": 3.3, "lifetime_ps": 38, "percent_of_heat": 2.8}, {"branch": 3, "at": "q = (0, 1/5, 1/5)", "equivalent_wavevectors": 6, "frequency_cm-1": 53, "speed_km_per_s": 5.3, "lifetime_ps": 14, "percent_of_heat": 2.7}, {"branch": 2, "at": "q = (1/5, 0, 1/5)", "equivalent_wavevectors": 6, "frequency_cm-1": 32, "speed_km_per_s": 3.3, "lifetime_ps": 36, "percent_of_heat": 2.5}, {"branch": 3, "at": "q = (1/5, 0, 1/5)", "equivalent_wavevectors": 6, "frequency_cm-1": 56, "speed_km_per_s": 5.4, "lifetime_ps": 13, "percent_of_heat": 2.5}], "heat_capacity_weighted_anharmonic_linewidth_percent_of_frequency": 1.7, "cubic_forces_at_classical_thermal_displacements_percent_of_harmonic": 14, "four_phonon_percent_of_heat_carrying_phonons_scattering": 4, "tunnelling_percent_of_conductivity": 8}, "structure": {"cell": {"a": 9.77, "c": 11.289}, "sites": [["Sr", "18e", 0.3694, 0, 0.25], ["Ho", "6a", 0, 0, 0.25], ["Rh", "6b", 0, 0, 0], ["O", "36f", 0.022, 0.1782, 0.387]], "relaxed_in": "r²SCAN", "starting_structure": "a calculated one from the Materials Project"}, "ground_state": {"method": "r²SCAN", "program": "our DFT code", "energy_above_hull_meV_per_atom": 0, "magnetic_order_without_4f_moments": "none"}, "notes_on_the_results": {"notes": ["The conductivity would be 4% higher without four-phonon scattering, and unchanged in the relaxation-time approximation.", "Our own correction for the longest sound waves, which phono3py's mesh samples poorly, gives 12% of the conductivity.", "The grains' walls are taken to scatter every phonon. The conductivity in grains includes 0.41 W/(m K) of tunnelling, which was calculated again with the walls' scattering added to the modes' widths. The values by axis within one grain include tunnelling.", "Tunnelling isn't calculated again for the mean values without four-phonon scattering and with one isotope of each element, but is held at 0.41 W/(m K).", "By the fitted force constants, the lowest optical mode at Γ is 96 cm⁻¹, moving the atoms mostly perpendicular to c, with 63% of its kinetic energy on Ho and 28% on Sr; and the lowest mode of the waves that double the cell, at q = (1/2, 0, 1/2), is 66 cm⁻¹, moving the atoms mostly perpendicular to c, with 40% of its kinetic energy on Sr, 36% on Ho, 14% on O and 11% on Rh. A mode can be low because its atoms are heavy, so these shares needn't show which atom is held most loosely.", "A separate calculation of its harmonic spectrum, by frozen waves, found no imaginary mode at its own wavevectors."]}, "run_times": {"this_property": ["Drawing of randomly displaced supercells: 3 s on 4 vCPUs (AMD EPYC).", "Our DFT code, r²SCAN single point, 56 runs: from 11 s (110 atoms, 2 k-points) to 37 s (110 atoms, 2×2×2 k-mesh) on 16 vCPUs (AMD EPYC), summing to 17 min.", "Our DFT code, r²SCAN single point, 12 runs (66 atoms, 4 k-points): 25 to 30 s each on 4 vCPUs (AMD EPYC), summing to 5.5 min.", "Our DFT code, r²SCAN DFPT permittivity and Born charges with their ground state (22 atoms, 54 k-points, 96-point k-mesh for the field's response in a reduced basis): 2.8 min on 16 vCPUs (AMD EPYC).", "phono3py and FourPhonon, phonon Boltzmann transport with three-phonon scattering and randomly sampled four-phonon processes, after a fit of force constants to given forces (22 atoms, 375 three-phonon q-points): 5.1 min on 16 vCPUs (Intel Xeon).", "Together these used 7.1 vCPU-hours."]}}